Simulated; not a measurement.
{"formula": "Mg2Ir", "space_group": "Cmcm", "property": "Mössbauer parameters", "of": {"nucleus": "193Ir"}, "method": {"name": "r²SCAN", "program": "dft", "known_error": "These runs use's own PAW data, which differ from the ground state's."}, "notes": ["Spin–orbit coupling is left out, which can move the gradients at and beside Ir. In our tests it moved some heavy elements' by next to nothing, and Bi's in Bi₂Se₃ by over half."], "structure": {"cell": {"a": 3.143, "b": 13.766, "c": 4.452}, "sites": [["Mg", "4c", 0, 0.0601, 0.25], ["Mg", "4c", 0, 0.7367, 0.25], ["Ir", "4c", 0, 0.3935, 0.25]], "relaxed_in": "r²SCAN", "starting_structure": "a calculated one from the Open Quantum Materials Database"}, "values": {"sites": {"Ir": {"isomer_shift_mm_per_s": 0.07, "quadrupole_splitting_mm_per_s": -2.95, "Vzz_1e21_V_per_m2": -19.1, "asymmetry": 0.06, "Vzz_axis": "along a"}}}, "ground_state": {"method": "r²SCAN", "program": "dft", "energy_above_hull_meV_per_atom": 20, "magnetic_order": "none"}, "notes_on_the_results": {"notes": ["The parameters are for atoms at rest. Velocities are for the γ ray of 73 keV. The splitting has the sign of eQVzz, for the ground level's tabulated quadrupole moment Q of +751 mb (Stone, IAEA, INDC(NDS)-0833, 2021).", "By Löwdin's projections in the DFT code, Ir's d orbitals hold 8.73 electrons, and dxy + dx²−y² − (dxz + dyz)/2 − dz² is +0.12, with z along the axis of Vzz. These counts move charge from anions to cations, so they compare only between sites with like neighbours, and to about 0.03 electron. A positive imbalance makes Vzz more positive, but uneven p orbitals, which aren't counted, often outweigh it.", "The isomer shift is against Ir metal, from the density at the nucleus by a straight line that is fitted to the measured shifts of 7 sites. So few sites make the known error itself unsure, and five of them are complex ions, which we calculated in salts of our own choice."]}, "run_times": {"this_property": ["r²SCAN single point with electric field gradients (6 atoms, 3,888 k-points): 92 s on 4 vCPUs (Intel Xeon).", "r²SCAN single point with electric field gradients on a coarser k-mesh as a check (6 atoms, 1,980 k-points): 69 s on 4 vCPUs (Intel Xeon).", "r²SCAN single point (6 atoms, 972 k-points): 20 s on 4 vCPUs (AMD EPYC).", "Together these used 12 vCPU-minutes."]}}